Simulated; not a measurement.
{"formula": "Mg6RhPt", "space_group": "I4/mmm", "property": "relaxed structure and formation energy", "method": {"name": "r²SCAN", "program": "our DFT code", "known_error": "On alloys and other crystals with few anions or none in our tests, it missed measured formation enthalpies by 0.05 eV per atom and volumes by 1.5% on average. Its competing phases and elements may have used any of our builds. Put on one zero, their energies agreed within 0.13 meV per atom in nine of ten, but about one magnetic run in fifty ended in another state."}, "notes": ["A learned potential took the relaxation's first steps, and DFT finished it. No distortion of lower symmetry was looked for, except any that an order of spins or orbitals brings, so the crystal may be unstable against one.", "The values with spin–orbit coupling rest on a further run, with no atom moved. All the others leave it out. In our tests on six compounds, our DFT code and VASP differed by 0.01 eV per atom on average in the coupling's effect on the formation energy.", "The hull is built from a list of measured and predicted phases of these elements, in the same method. Most of those were relaxed by a learned potential and then loosely by DFT, which in a few left the potential's cell as it was.", "In our tests the cohesive energies of 22 transition metals missed by 0.4 eV per atom on average, and a compound carries its elements' errors in proportion.", "The states at the Fermi level are averaged over about 0.1 eV.", "A label such as Mg1 counts that element's sites, in the structure's order.", "The formation energy is relative to hcp Mg, fcc Rh and fcc Pt.", "Our list of phases has no other structure of this formula, so none was compared."], "structure": {"cell": {"a": 4.442, "c": 15.127}, "sites": [["Mg", "4e", 0, 0, 0.2468], ["Mg", "8g", 0, 0.5, 0.0998], ["Rh", "2a", 0, 0, 0], ["Pt", "2b", 0, 0, 0.5]], "relaxed_in": "r²SCAN", "before_relaxation": {"source": "a calculated one from the Alexandria database", "space_group": "I4/mmm", "cell": {"a": 4.487, "c": 15.064}, "sites": [["Mg", "4e", 0, 0, 0.2471], ["Mg", "8g", 0, 0.5, 0.1011], ["Rh", "2a", 0, 0, 0], ["Pt", "2b", 0, 0, 0.5]]}}, "values": {"formation_energy_eV_per_atom": -0.406, "energy_above_hull_meV_per_atom": 75, "cohesive_energy_eV_per_atom": 3.08, "band_gap_eV": 0.0, "states_at_fermi_level_per_eV_per_atom": 0.33, "unenhanced_sommerfeld_coefficient_mJ_per_K2_per_mol_of_atoms": 0.77, "density_g_per_cm3": 4.94, "volume_Å3_per_atom": 18.65, "magnetic_order": "none", "formation_energy_with_spin_orbit_eV_per_atom": -0.396, "band_gap_with_spin_orbit_eV": 0.0, "states_at_fermi_level_with_spin_orbit_per_eV_per_atom": 0.33, "dimensions_of_bonding": 3, "is_polar": false, "nearest_neighbours_Å": {"Mg–Pt": 2.69, "Mg–Rh": 2.69, "Mg–Mg": 3.02}, "neighbours": {"Mg1": "12 Mg (8 at 3.14 and 4 at 3.21 Å) [cuboctahedron]", "Mg2": "2 Rh at 2.69 Å, 2 Pt at 2.69 Å and 9 Mg (1 at 3.02, 6 at 3.14 and 2 at 3.21 Å)", "Rh": "8 Mg at 2.69 Å and 4 Pt at 3.14 Å [distorted cuboctahedron]", "Pt": "8 Mg at 2.69 Å and 4 Rh at 3.14 Å [distorted cuboctahedron]"}, "lowest_mixture_of_other_formulas": [{"formula": "Mg3Pt", "space_group": "P6_3cm", "share_of_atoms": 0.5, "formation_energy_eV_per_atom": -0.62, "structure_is_from": "the Materials Project"}, {"formula": "Mg2Rh", "space_group": "I4/mmm", "share_of_atoms": 0.287, "formation_energy_eV_per_atom": -0.429, "structure_is_from": "the Materials Project"}, {"formula": "Mg44Rh7", "space_group": "F-43m", "share_of_atoms": 0.212, "formation_energy_eV_per_atom": -0.228, "structure_is_from": "the Materials Project"}], "energy_above_that_mixture_meV_per_atom": 75}, "notes_on_the_results": {"notes": ["No lower state came from starting with parallel or opposed spins."]}, "run_times": {"relaxation_and_ground_state": ["The learned potential PET-MAD, first guess at the structure, which DFT may not use (8 atoms): 9 s on 4 vCPUs (Intel Xeon).", "Our DFT code, r²SCAN single point, 8 runs: from 4 s (8 atoms, 243 k-points, light settings) to 27 s (16 atoms, 128 k-points, spin-polarised, light settings) on 4 vCPUs, summing to 83 s.", "Our DFT code, r²SCAN single point, 2 runs (16 atoms, spin-polarised, light settings): 14 s (128 k-points) and 19 s (144 k-points) on 16 vCPUs (Intel Xeon).", "Our DFT code, r²SCAN relaxation (8 atoms, 243 k-points, 7 steps): 21 s on 4 vCPUs (Intel Xeon).", "Our DFT code, r²SCAN relaxation (8 atoms, 576 k-points, 6 steps): 11 s on 16 vCPUs (Intel Xeon).", "Our DFT code, r²SCAN single point with band energies (8 atoms, 400 k-points, bands at 172 k-points): 9 s on 16 vCPUs (Intel Xeon).", "Our DFT code, r²SCAN single point with density of states (8 atoms, 147 k-points, 1,176-point k-mesh for the density of states): 14 s on 4 vCPUs (Intel Xeon).", "Our DFT code, r²SCAN+SOC single point with density of states (8 atoms, 147 k-points, 1,176-point k-mesh for the density of states): 15 s on 16 vCPUs (Intel Xeon).", "Together these used 27 vCPU-minutes."]}}